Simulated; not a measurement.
{"formula": "ScMgSn", "space_group": "P6_3/mmc", "property": "electric field gradients and quadrupole couplings", "method": {"name": "r²SCAN", "program": "dft", "known_error": "In our tests on 74 crystals, 83 quadrupole couplings of various elements lay typically 10% from the measured ones, and within 25% four times in five, though small ones can be far off."}, "notes": ["The gradients are for atoms at rest. Vzz is the tensor's principal value of largest size. A coupling is the size of eQVzz/h, for the isotope's tabulated quadrupole moment Q (Stone, IAEA, INDC(NDS)-0833, 2021).", "Spin–orbit coupling is left out, which can move the gradients at and beside Sn. In our tests it moved some heavy elements' by next to nothing, and Bi's in Bi₂Se₃ by over half."], "caution": "Some of these results are doubtful; see the notes after them.", "structure": {"cell": {"a": 4.839, "c": 6.491}, "sites": [["Sc", "2a", 0, 0, 0], ["Mg", "2c", "1/3", "2/3", 0.25], ["Sn", "2d", "1/3", "2/3", 0.75]], "relaxed_in": "r²SCAN", "starting_structure": "a calculated one from the Alexandria database"}, "values": {"sites": {"Sc": {"Vzz_1e21_V_per_m2": -2.77, "asymmetry": 0.0, "Vzz_axis": "along c (towards a neighbouring Sc)", "isotope": "45Sc", "quadrupole_coupling_size_MHz": 14.7, "highest_NQR_line_MHz": 3.16}, "Mg": {"Vzz_1e21_V_per_m2": 1.22, "asymmetry": 0.0, "isotope": "25Mg", "quadrupole_coupling_size_MHz": 5.87, "highest_NQR_line_MHz": 1.76}, "Sn": {"Vzz_1e21_V_per_m2": 2.85, "asymmetry": 0.0}}}, "ground_state": {"method": "r²SCAN", "program": "dft", "energy_above_hull_meV_per_atom": 60, "magnetic_order": "none"}, "notes_on_the_results": {"notes": ["At Mg and Sn, a coarser mesh of k-points may change the gradient by up to a quarter, or by 0.04 × 10²¹ V/m² where it is small.", "The remaining notes are on the crystal's structure and ground state.", "The crystal lies 60 meV per atom above another structure of this formula, one from our own calculations in space group I4/mmm."]}, "run_times": {"this_property": ["r²SCAN single point with electric field gradients (6 atoms, 3,757 k-points): 12 s on 16 vCPUs (Intel Xeon).", "r²SCAN single point with electric field gradients (6 atoms, 1,690 k-points): 21 s on 4 vCPUs (Intel Xeon).", "Together these used 4.6 vCPU-minutes."]}}